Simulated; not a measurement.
{"formula": "LiSrIn2Br5", "space_group": "Cmc2_1", "property": "orbital make-up of the electronic states", "method": {"name": "r²SCAN+rVV10, with Löwdin's projections of the states", "program": "our DFT code", "known_error": "In our tests on 61 crystals, our DFT code and VASP agreed within 0.05 eV on a centre and 1 point on a share nine times in ten, but another choice of orbitals often changes a share by 10 to 60% of itself, and typically moves a centre by 0.1 eV, or by 0.3 for an early metal's d and 0.7 for a metal's p."}, "notes": ["Our DFT code projects the states on free atoms' orbitals, made orthogonal by Löwdin's method, and our own script averages over energy, so counts and shares are approximate.", "A shell's centre is the mean energy of the middle 80% of its filled states, over all its element's atoms, and its marks are the means around their 10% and 90% points. Its count includes its share of the bonds, so a formally empty shell has one too.", "Energies are from the valence-band top, and states are counted down to −17 eV. A shell may have gaps between its marks, so its centre is a mean and needn't be a level. Weight in a distant band can pull a mark far out, and the centre too.", "The shares of the highest filled and the lowest empty state are means over any states that are degenerate with them. Those within 0.3 eV can differ, since a flatter band nearby can outweigh that state.", "The rest of the states lies in shells that aren't named, such as most elements' outer s, or in no orbital, as between the atoms. Most metals' empty p shells aren't projected on, so their neighbours' counts and shares take in part of that weight.", "The empty d shell of Sr is projected on for the shares, and not for the counts.", "The d shell of Sr is wide enough to take in part of the neighbours' states, so its weight in the filled states can be too high.", "These states are calculated without spin–orbit coupling, which would split Br 4p and In 5p.", "The remaining notes are on the crystal's structure and ground state.", "The gap of a halide in r²SCAN+rVV10 is typically 25 to 35% too narrow, by our tests."], "structure": {"cell": {"a": 4.49, "b": 18.762, "c": 13.356}, "sites": [["Li", "4a", 0, 0.0473, 0], ["Sr", "4a", 0, 0.2978, 0.4026], ["In", "4a", 0, 0.3787, 0.0997], ["In", "4a", 0, 0.4009, 0.7494], ["Br", "4a", 0, 0.0104, 0.6659], ["Br", "4a", 0, 0.1376, 0.4197], ["Br", "4a", 0, 0.1826, 0.054], ["Br", "4a", 0, 0.2127, 0.752], ["Br", "4a", 0, 0.4616, 0.4108]], "relaxed_in": "r²SCAN+rVV10", "starting_structure": "a calculated one from the Alexandria database"}, "values": {"filled_shells": {"In 5s": {"electrons_per_atom": 1.9, "centre_eV": -2.7, "lower_mark_eV": -4.9, "upper_mark_eV": -0.5}, "In 5p": {"electrons_per_atom": 0.8, "centre_eV": null, "lower_mark_eV": null, "upper_mark_eV": -1.7}, "Br 4p": {"electrons_per_atom": 5.6, "centre_eV": -2.78, "lower_mark_eV": -4.0, "upper_mark_eV": -1.8}}, "shares_within_0.3_eV_of_the_valence_band_top_percent": {"In 5s": 50, "Br 4p": 43, "In 5p": 4, "Sr 4d": 1, "the rest": 1}, "shares_within_0.3_eV_of_the_conduction_band_bottom_percent": {"In 5p": 76, "Br 4p": 4, "Sr 4d": 3, "In 5s": 1, "the rest": 16}, "shares_of_the_highest_filled_state_percent": {"In 5s": 51, "Br 4p": 45, "In 5p": 2, "the rest": 1}, "shares_of_the_lowest_empty_state_percent": {"In 5p": 79, "Sr 4d": 3, "Br 4p": 2, "the rest": 16}}, "ground_state": {"method": "r²SCAN+rVV10", "program": "our DFT code", "energy_above_hull_meV_per_atom": 41, "magnetic_order": "none"}, "notes_on_the_results": {"notes": ["Part of In 5p lies far down, among the s bands, which pull its lower mark down to −14.9 eV, and can pull its centre too, which comes out at −4.70 eV, so neither is given as a value."]}, "run_times": {"this_property": ["Our DFT code, r²SCAN+rVV10 single point with density of states, 2 runs (18 atoms, 108 k-points, 845-point k-mesh for the density of states): 69 s to 3.0 min each on 16 vCPUs.", "Of these, the runs added for the analysis of the shells (methods run: r²SCAN+rVV10) used 18 vCPU-minutes.", "Of these, the runs added for the analysis of the band edges (methods run: r²SCAN+rVV10) used 47 vCPU-minutes.", "A calculation may also rest on runs that weren't added for it."]}}